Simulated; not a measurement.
{"formula": "ScZrSnC", "space_group": "P-3m1", "property": "optical response and colour of a metal", "method": {"name": "r²SCAN", "program": "dft", "known_error": "In our tests on 21 metals, its reflectance near 633 nm missed the measured one by 4 percentage points in the median, but by 19 to 28 in copper, TiN and AuAl₂, and in an earlier test by 38 in VN."}, "notes": ["The spectrum is that of independent particles, without local fields or spin–orbit coupling. The free electrons' damping isn't calculated, but taken as 0.1 eV. The transitions between bands are smeared by 0.1 eV, and their lifetimes, which would smooth peaks and dips, are left out.", "A reflectance is a flat surface's at normal incidence, and the colour is that of its mirror reflection in daylight. They and ε are means over polarisations. The film is free-standing and has that mean ε, and the sunlight is AM1.5G. The sphere is far smaller than the wavelength, and a value for a range is a mean over photon energy.", "The lowest plasmon is taken as the first energy at which ε₁ rises through zero with an ε₂ under 2, or under 5 if that zero is sharp. The strongest peak of energy loss can lie far higher. Over 8 eV ε₁ often grazes zero, so the plasmon can be many eV wide, and another zero could have counted. Its energy hasn't been tested against measurement.", "The remaining notes are on the crystal's structure and ground state.", "r²SCAN puts grey tin, the reference for Sn, about 0.1 eV per atom too far below white tin, the metal (against the real difference in Mehl et al., arXiv:2010.07168). So a metal's formation energy can be about 0.1 eV too high for each Sn atom, as our fit to measured intermetallics also finds, with a wide scatter. That changes its energy above the hull only where elemental Sn is a competing phase."], "structure": {"cell": {"a": 3.382, "c": 14.672}, "sites": [["Sc", "2d", "1/3", "2/3", 0.0818], ["Zr", "2d", "1/3", "2/3", 0.4151], ["Sn", "2d", "1/3", "2/3", 0.7496], ["C", "1a", 0, 0, 0], ["C", "1b", 0, 0, 0.5]], "relaxed_in": "r²SCAN", "starting_structure": "a calculated one from the Open Quantum Materials Database"}, "values": {"unscreened_plasma_energy_of_free_electrons_eV": 3.94, "least_unscreened_plasma_energy_over_polarisations_eV": 1.9, "polarisation_of_plasmon_and_onset": "across c", "lowest_plasmon_eV": 16.13, "interband_onset_eV": null, "reflectance_percent": {"450 nm": 44, "550 nm": 53, "633 nm": 53, "650 nm": 53}, "permittivity_at_633_nm": {"ε1": 3.0, "ε2": 19}, "interband_ε2": {"0.5 eV": 30, "0.75 eV": 25, "1 eV": 21, "1.25 eV": 18, "1.5 eV": 20, "2 eV": 19, "3 eV": 12, "5 eV": 9.5}, "colour_CIELAB": {"L*": 78, "a*": -4, "b*": 8, "C*": 8}, "sunlight_absorbed_by_an_opaque_piece_percent": 47, "daylight_through_a_10_nm_film_percent": 24, "width_of_hyperbolic_range_eV": 0.0, "absorption_of_a_small_sphere_in_water_um2_per_um3": {"400 to 700 nm": 15, "700 to 1350 nm": 5.0}, "mean_interband_ε2_from_800_to_2500_nm": 22}, "ground_state": {"method": "r²SCAN", "program": "dft", "energy_above_hull_meV_per_atom": 23, "magnetic_order": "none"}, "notes_on_the_results": {"notes": ["The free electrons' plasma energy is 3.94 eV (4.6 across c and 1.9 along c). The plasmon is given for light polarised across c, where the crystal conducts best. That polarisation's ε₁ first rises through zero at 1.18 eV, but with an ε₂ of 23 that is too damped to count as a plasmon. The lowest zero that is sharp, or has little loss, is the plasmon at 16.13 eV.", "For light polarised across c, the ε₂ of the transitions between bands is already over 1 at 0.3 eV, the lowest energy that is looked at, so no onset is given. A clear window, in which it stays under 1 just above the plasmon, is looked for only where the plasmon lies under 5 eV.", "At 633 nm, by axis, ε is −2.4 + 21i across c and 14 + 16i along c. Depending on the polarisation, it reflects 56% across c and 45% along c, a contrast of 11 points.", "The absorption of a small sphere of it in water has no strong, clear peak between 0.5 and 5 eV, but rises to 58 μm² per μm³ by 5 eV. The sphere's plasmon needs ε₁ near −3.5 and a small ε₂.", "From 1.69 eV to 3.31 eV, ε₁ is negative for one polarisation and positive for another, and that is the widest of several such stretches. But to count as hyperbolic it has to be larger in size than ε₂ in both, and no such range is 0.05 eV wide. Within that stretch it comes nearest at 2.54 eV, where ε is −4.2 + 13i across c and 4.5 + 14i along c."]}, "run_times": {"this_property": ["r²SCAN single point with independent-particle optics (8 atoms, 441 k-points, 106 bands, k·p interpolation between the k-points): 73 s on 4 vCPUs (Intel Xeon)."]}}